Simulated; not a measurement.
{"formula": "WFeB", "space_group": "Pnma", "property": "dilute substitutional solute", "of": {"solute": "Al"}, "method": {"name": "r²SCAN supercell, relaxed in a fixed cell and corrected for its strain", "program": "dft", "known_error": "In pure non-magnetic metals, plain r²SCAN missed 22 measured heats of solution by 0.13 eV on average and up to 0.5, 32 changes of volume by 0.6 Å³ and up to 3.8, with transition metals' the worst, and 18 bindings with a vacancy by 0.07 eV and up to 0.2, and all three heats at saturation were 0.3 to 0.7 eV too high; no compound was checked; no magnet was checked in this functional."}, "notes": ["One atom of Al took the place of one of Fe or W or B in an antiferromagnetic supercell of 72 atoms that repeats every 9.4 Å, and the atoms were relaxed in the fixed cell. Each of three unlike sites was calculated.", "The values leave out spin–orbit coupling.", "The remaining notes are on the crystal's structure and ground state.", "r²SCAN puts the magnetic metals Cr, Fe and Co too low in energy beside many of their compounds, so one that has been made can seem unstable, most of all where that element is among its competing phases.", "r²SCAN can give a metal moments that are too large, or that the real one lacks, and can choose the wrong order."], "values": {"replaces": "Fe", "heat_of_solution_from_its_element_eV": 0.39, "chemical_potential_of_the_replaced_atom_for_that_heat_from_its_element_eV": 0.0, "heat_of_solution_at_saturation_eV": 1.22, "change_of_volume_Å3_per_solute_atom": 2.0}, "structure": {"cell": {"a": 5.798, "b": 3.145, "c": 6.884}, "sites": [["W", "4c", 0.0321, 0.25, 0.1695], ["Fe", "4c", 0.1398, 0.25, 0.5589], ["B", "4c", 0.2624, 0.25, 0.865]], "relaxed_in": "r²SCAN", "starting_structure": "a calculated one from the Materials Project"}, "ground_state": {"method": "r²SCAN", "program": "dft", "energy_above_hull_meV_per_atom": 14, "magnetic_order": "antiferromagnetic"}, "notes_on_the_results": {"notes": ["Its heat of solution on Fe is 0.39 eV, counted from fcc Al (space group Fm-3m). That is for the growth of the host that favours the solute most, with a chemical potential, counted from the element at 0 K, of 0.00 eV for Fe, in equilibrium with elemental Fe. The heat would be 0.39 eV on W and 1.47 eV on B, in the growth that favours each. So those differences needn't be site preferences. The Al prefers the site of Fe to that of W by under 0.01 eV where the host is grown poorest in Fe or W, and the site of Fe to that of W by 0.22 eV where it is poorest in B. At saturation the heat on Fe is 1.22 eV, with chemical potentials, counted from the elements at 0 K, of −0.83 eV for Al and 0.00 eV for Fe, in equilibrium with elemental Fe and solid Fe₅Al (structure by analogy). That heat depends on how stable solid Fe₅Al really is, for which only a predicted structure was used. The higher the heat at saturation, the less dissolves.", "With the Al on Fe, relaxing moves the nearest atoms: 4 B by 0.04 Å outwards on average; 2 Fe by 0.01 Å outwards. The Al ends 0.03 Å off the site, and as nearest neighbours has 4 B at 2.19 to 2.26 Å and 2 Fe at 2.39 Å. By the cell's stress and the host's bulk modulus, each atom of Al would swell the crystal by 2.0 Å³, or 19% of a mean atom's volume. The Al itself has next to no moment. The cell has a net moment of 2.19 μB.", "On W the Al would change the volume by −1.2 Å³, and has 5 B at 2.35 to 2.52 Å and 6 Fe at 2.54 to 2.72 Å. On B it would change the volume by +9.3 Å³, and has 4 Fe at 2.26 to 2.35 Å and 5 W at 2.49 to 2.54 Å.", "No site between the atoms was calculated. Each cell was relaxed again after the Al had been pushed 0.3 Å off its place, so that no symmetry could hold it. That gained no more than 0.02 eV. A lower form may still have been missed. Zero-point motion and the entropy of vibrations are left out."]}, "run_times": {"this_property": ["Choice of a supercell: 2 s on 16 vCPUs (AMD EPYC).", "r²SCAN single point (12 atoms, 1,296 k-points, spin-polarised): 5 s on one H100 GPU.", "r²SCAN single point, 5 runs (spin-polarised): from 57 s (12 atoms, 1,296 k-points) to 13 min (72 atoms, 6×6×6 k-mesh) on 16 vCPUs, summing to 38 min.", "r²SCAN relaxation in a fixed cell, 9 runs (72 atoms, 24 k-points, spin-polarised): from 2.0 min (4 steps) to 3.0 min (5 steps) on 16 vCPUs (AMD EPYC), summing to 22 min.", "Together these used 16 vCPU-hours and 5 s of an H100.", "Its runs, timed or not, include those on the perfect crystal, but not any shared ones behind its elements' energies and its competing phases."]}}